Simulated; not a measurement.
{"material": "amorphous SiO₂/largely crystalline HfO₂ with an oxide layer of W, at 10.9×10¹⁴ cations/cm²", "family": "thinner and thicker dipole layers between amorphous silica and largely crystalline hafnia", "design": {"dopant": "W", "codopant": null, "share": 50, "cations": 12}, "added_cations_1e14_per_cm2": {"W": 10.88}, "method": "Learned potentials made this structure. NEP89 quenched the two films, and PET-MAD relaxed them, and then, with every mass set to 25 u, melted the middle of the stack at 5000 K, held it at 3200 K for 4.5 ps, cooled it to 1400 K in 9 ps and then to 100 K, and relaxed it. r²SCAN at 500 eV (PAW, Γ point, dipole correction) then relaxed it for up to 12 steps, towards 0.12 eV/Å. Atoms tagged 0 stayed where the potentials put them, and those tagged 2 moved as one body. The undoped stacks' and crystalline oxides' values were calculated beforehand in the DFT code, with the same PAW files. A threshold shift is the vacuum step of a blank, which is the same stack with a layer of HfO₂, less this stack's. Each film's order is measured by the strongest Bragg peak of its outermost 12 cations, which is 1 in a perfect crystal. With only that many atoms, even a glass has a sizeable peak by chance. They are mostly atoms that are held during the melt, so either film can be less ordered nearer the layer. A cell counts only if a chain of bonds to oxygen joins the silica to the hafnia. By our own rule, a bond is within 1.25 times the sum of two covalent radii, or 3.1 Å for Ag, Cd, Hg, Tl, Pb, Bi and Po. This test wasn't applied to the blank's cells, or to those of the check against measurements. The blank's layer has as many cations as this one. What HSE06 adds to the blank is taken from a blank with eight.", "check_against_measurements": "At this dose the method failed its check. With La, Al and Y, mean shifts from the blank were 0.37 V off, where predicting no shift gives 0.29, though the three came out in the measured order. From the stack with no layer, which wasn't the check's zero, they were 0.20 V off. The measured values were interpolated or scaled from other doses, and the other elements and quantities are unchecked at this one. No measured shift was compared for W.", "limits": "There is no silicon channel, gate metal or fixed charge, and the layer was put at the interface by hand. The potentials have no explicit long-range electrostatics. PET-MAD's energies favour large dipoles more than r²SCAN's do, so it probably exaggerates differences between layers. The slab's free faces can set its gap. The melt's height is fixed by an assumed volume for each oxide, which the added thickness mostly repeats.", "zero_of_the_shifts": "The blank only adds HfO₂ to HfO₂, which should shift nothing, yet its vacuum step lies 0.41 ± 0.05 V from that of the stack with no layer, for an unknown cause. So the zero of these shifts is unsure by about that much, and those from the blank were mostly more negative than the measured ones. This layer's mean shift is negative from the blank and positive from the stack with no layer, so the calculation doesn't show which way it moves a threshold.", "threshold_shift_of_all_cells_V": {"mean": -0.392, "standard_error": 0.086, "cells": 108, "mean_from_the_stack_with_no_layer": 0.01}, "r2SCAN": {"vacuum_step_hafnia_less_silica_eV": -2.333, "slab_gap_eV": 2.55, "highest_filled_state_shares": {"Si": 0.03, "O": 0.96, "Hf": 0.0, "W": 0.0}, "lowest_empty_state_shares": {"Si": 0.0, "O": 0.36, "Hf": 0.01, "W": 0.62}, "threshold_shift_V": 0.34, "largest_force_left_eV_per_angstrom": 0.026, "dopants": {"W": {"effective_coordination_number": 4.62, "oxygen_bond_angstrom": 1.835, "share_of_its_oxygens_on_Si": 0.15, "share_of_its_oxygens_on_Hf": 0.52}}, "strongest_Bragg_peak_of_the_outermost": {"Hf": 1.0, "Si": 0.63}, "fewest_bonds_to_cut_to_part_the_films": 4, "Si_O_Si_bridges": 44, "oxygens_on_one_Si": 8, "O_O_bonds": 0}, "structure_from_the_learned_potentials": {"cell_angstrom": [10.5, 10.5, 33.0], "elements": "Si Si Si O O Si O Si O O O O O Si O Si O Si O O O Si O O Si O O O O O Si Si Si O Si Si O Si O O O O Si O Si O O O O O Si Si O O O Si Si O O O Si O O Si O O O O O O O O O O Hf O Hf Hf Hf O O Hf O O O O O O Hf Hf O Hf Hf O O Hf Hf O O Hf Hf Hf O O O Hf O Hf O Hf Hf O O O O O Hf O O Hf O O O O O O O O O O Hf O O O O O Hf O O Hf O O O Hf W O O O O W O O O O O O O O O O O O W O O W W W O O O O O O O O O W W O O O O W O W O O O W O W", "tags": "011111111000010101011101111100100011001111100111110000000001000010010111211122221121122112212122121221212111221211121122111121211211222121222221111111111111111111111111111111111111111111111111", "positions_angstrom": [[6.223, 4.49, 6.572], [5.995, 4.368, 9.58], [8.671, 3.848, 11.184], [6.665, 8.979, 13.792], [5.733, 1.435, 12.27], [1.864, 5.904, 10.074], [2.771, 7.043, 9.271], [9.802, 9.257, 12.999], [0.892, 7.079, 10.716], [4.187, 0.811, 5.921], [7.568, 8.087, 6.023], [6.368, 3.982, 8.1], [7.666, 4.291, 5.824], [5.599, 6.482, 12.631], [9.73, 7.758, 7.504], [4.15, 1.338, 11.936], [4.166, 2.169, 8.115], [3.748, 7.614, 14.86], [9.373, 4.705, 7.758], [8.314, 2.616, 12.161], [0.85, 9.597, 12.778], [2.437, 9.461, 12.614], [4.89, 8.663, 6.376], [3.481, 2.78, 12.236], [8.453, 6.618, 12.012], [5.558, 5.891, 9.56], [9.396, 7.726, 12.719], [7.936, 1.382, 10.062], [3.679, 10.112, 8.214], [10.27, 10.38, 7.231], [7.369, 10.492, 9.41], [9.988, 9.17, 8.245], [6.169, 7.696, 6.832], [6.127, 0.39, 8.396], [6.338, 7.233, 9.979], [3.938, 4.138, 11.498], [9.416, 6.224, 5.474], [9.2, 7.764, 5.969], [9.78, 3.374, 10.12], [2.649, 5.042, 11.171], [1.779, 0.395, 17.685], [2.654, 9.048, 11.058], [1.834, 8.225, 9.947], [8.571, 9.499, 8.922], [10.389, 3.931, 8.771], [2.916, 8.468, 13.784], [8.997, 10.24, 11.994], [7.282, 4.224, 10.5], [6.722, 9.966, 10.822], [4.895, 6.85, 14.026], [9.216, 4.729, 6.128], [3.746, 9.859, 6.594], [6.428, 7.874, 8.455], [5.076, 3.48, 5.966], [2.205, 9.547, 6.054], [0.645, 10.102, 5.898], [0.906, 2.618, 6.229], [0.977, 9.071, 8.865], [0.717, 1.18, 5.426], [4.729, 3.587, 10.191], [3.995, 2.358, 6.495], [5.842, 6.102, 6.533], [2.51, 2.918, 6.103], [4.596, 0.791, 8.877], [4.147, 0.87, 10.397], [0.59, 2.769, 7.849], [10.373, 3.712, 5.552], [3.298, 0.307, 12.827], [10.183, 8.895, 5.203], [5.459, 7.533, 11.372], [2.781, 6.657, 15.685], [4.984, 5.016, 12.333], [9.75, 4.573, 25.975], [6.258, 0.192, 22.419], [7.752, 4.212, 21.58], [7.274, 8.364, 18.404], [1.001, 0.438, 26.268], [6.25, 8.346, 27.365], [2.746, 3.1, 27.367], [6.25, 9.82, 25.975], [3.212, 5.742, 22.15], [4.293, 10.004, 22.277], [6.249, 1.848, 25.782], [7.996, 5.846, 24.226], [1.016, 6.244, 24.195], [4.498, 1.803, 27.74], [0.999, 1.808, 27.74], [4.421, 0.744, 24.025], [6.271, 1.839, 23.63], [9.749, 3.102, 27.367], [2.751, 9.823, 25.981], [9.656, 6.889, 23.549], [6.246, 3.099, 27.367], [7.027, 7.979, 21.667], [0.999, 7.056, 27.741], [9.752, 8.351, 27.369], [2.002, 5.82, 17.315], [2.75, 1.85, 25.782], [7.928, 2.258, 20.8], [4.499, 0.436, 26.267], [4.497, 5.685, 26.26], [2.576, 2.089, 23.678], [6.252, 7.097, 25.778], [2.583, 0.732, 22.138], [7.995, 1.804, 27.738], [8.141, 9.777, 22.569], [4.738, 8.543, 15.86], [0.922, 10.048, 22.23], [8.0, 7.053, 27.734], [0.998, 5.69, 26.264], [6.39, 7.092, 23.639], [0.995, 4.25, 27.793], [8.112, 3.135, 23.33], [5.864, 3.117, 22.104], [6.123, 5.515, 22.246], [4.498, 4.244, 27.788], [9.775, 2.064, 23.711], [0.898, 3.15, 23.57], [9.755, 1.852, 25.783], [2.75, 8.349, 27.367], [0.74, 6.56, 21.788], [2.434, 8.775, 22.703], [4.328, 3.376, 24.02], [8.022, 0.686, 24.147], [7.998, 4.246, 27.789], [7.915, 8.371, 23.964], [9.752, 9.823, 25.98], [4.565, 5.885, 24.148], [7.922, 2.42, 15.773], [6.248, 4.57, 25.975], [2.81, 7.057, 23.602], [0.976, 0.598, 24.128], [4.501, 7.051, 27.734], [2.748, 7.1, 25.78], [9.76, 7.102, 25.781], [4.771, 8.323, 23.331], [7.998, 5.685, 26.262], [9.983, 8.693, 22.666], [2.746, 4.572, 25.978], [7.999, 0.435, 26.267], [4.501, 9.493, 27.792], [7.998, 9.495, 27.793], [1.002, 9.498, 27.797], [0.707, 2.341, 17.781], [1.039, 9.47, 18.444], [10.093, 1.154, 19.181], [9.89, 9.111, 17.789], [5.682, 6.589, 19.561], [4.607, 2.97, 18.584], [5.368, 4.702, 18.71], [7.134, 10.324, 16.095], [9.241, 5.2, 11.879], [1.162, 5.566, 19.244], [7.636, 0.88, 13.776], [6.25, 4.381, 17.1], [2.043, 2.372, 19.447], [4.45, 1.078, 20.546], [6.871, 4.416, 19.723], [3.153, 3.156, 21.925], [9.718, 4.144, 20.622], [10.13, 1.884, 13.963], [10.142, 1.197, 16.501], [8.101, 3.984, 16.646], [1.644, 3.903, 17.001], [10.468, 6.628, 16.943], [10.353, 5.841, 20.455], [8.348, 1.017, 19.635], [9.116, 1.028, 15.001], [9.7, 0.722, 22.147], [7.171, 6.316, 12.956], [8.673, 4.937, 15.368], [3.908, 5.582, 18.033], [4.918, 9.113, 20.348], [1.974, 8.05, 18.032], [7.349, 1.342, 18.293], [1.102, 4.94, 9.078], [8.798, 5.991, 21.881], [6.374, 8.162, 19.972], [8.949, 7.277, 17.572], [9.488, 9.718, 14.548], [7.873, 7.09, 10.544], [9.481, 7.169, 19.496], [7.894, 9.893, 20.397], [6.567, 8.817, 15.484], [7.956, 7.662, 16.007], [7.503, 0.918, 11.94], [9.499, 3.494, 17.698], [4.398, 4.386, 20.454], [1.094, 9.577, 20.238], [4.529, 4.533, 22.571], [8.153, 5.733, 17.857], [3.644, 2.575, 20.167]]}, "structure_after_r2SCAN": {"cell_angstrom": [10.5, 10.5, 33.0], "elements": "Si Si Si O O Si O Si O O O O O Si O Si O Si O O O Si O O Si O O O O O Si Si Si O Si Si O Si O O O O Si O Si O O O O O Si Si O O O Si Si O O O Si O O Si O O O O O O O O O O Hf O Hf Hf Hf O O Hf O O O O O O Hf Hf O Hf Hf O O Hf Hf O O Hf Hf Hf O O O Hf O Hf O Hf Hf O O O O O Hf O O Hf O O O O O O O O O O Hf O O O O O Hf O O Hf O O O Hf W O O O O W O O O O O O O O O O O O W O O W W W O O O O O O O O O W W O O O O W O W O O O W O W", "tags": "011111111000010101011101111100100011001111100111110000000001000010010111211122221121122112212122121221212111221211121122111121211211222121222221111111111111111111111111111111111111111111111111", "positions_angstrom": [[6.223, 4.49, 6.572], [6.044, 4.38, 9.587], [8.72, 3.895, 11.194], [6.829, 9.014, 13.865], [5.773, 1.446, 12.316], [1.886, 5.9, 10.044], [2.782, 7.054, 9.253], [9.847, 9.316, 13.056], [0.919, 7.066, 10.717], [4.187, 0.811, 5.921], [7.568, 8.087, 6.023], [6.368, 3.982, 8.1], [7.666, 4.291, 5.824], [5.622, 6.506, 12.654], [9.73, 7.758, 7.504], [4.194, 1.34, 11.947], [4.166, 2.169, 8.115], [3.823, 7.661, 14.921], [9.373, 4.705, 7.758], [8.351, 2.657, 12.163], [0.903, 9.597, 12.827], [2.486, 9.445, 12.631], [4.89, 8.663, 6.376], [3.519, 2.782, 12.251], [8.48, 6.667, 12.03], [5.57, 5.894, 9.594], [9.395, 7.796, 12.759], [7.94, 1.413, 10.073], [3.679, 10.112, 8.214], [10.27, 10.38, 7.231], [7.381, 10.517, 9.414], [9.988, 9.17, 8.245], [6.169, 7.696, 6.832], [6.127, 0.39, 8.396], [6.356, 7.24, 9.984], [3.978, 4.14, 11.503], [9.416, 6.224, 5.474], [9.2, 7.764, 5.969], [9.827, 3.39, 10.147], [2.692, 5.02, 11.114], [1.79, 0.527, 17.918], [2.663, 9.03, 11.072], [1.842, 8.221, 9.944], [8.571, 9.499, 8.922], [10.389, 3.931, 8.771], [2.962, 8.458, 13.819], [9.056, 10.32, 12.059], [7.354, 4.283, 10.477], [6.79, 10.004, 10.864], [4.956, 6.886, 14.075], [9.216, 4.729, 6.128], [3.746, 9.859, 6.594], [6.428, 7.874, 8.455], [5.076, 3.48, 5.966], [2.205, 9.547, 6.054], [0.645, 10.102, 5.898], [0.906, 2.618, 6.229], [0.977, 9.071, 8.865], [0.717, 1.18, 5.426], [4.822, 3.567, 10.241], [3.995, 2.358, 6.495], [5.842, 6.102, 6.533], [2.51, 2.918, 6.103], [4.596, 0.791, 8.877], [4.188, 0.87, 10.41], [0.59, 2.769, 7.849], [10.373, 3.712, 5.552], [3.359, 0.288, 12.834], [10.183, 8.895, 5.203], [5.487, 7.556, 11.39], [2.896, 6.755, 15.865], [4.973, 5.051, 12.371], [9.716, 4.533, 26.241], [6.236, 0.217, 22.656], [7.782, 4.227, 21.815], [7.315, 8.446, 18.626], [0.966, 0.398, 26.534], [6.215, 8.306, 27.631], [2.711, 3.06, 27.633], [6.215, 9.78, 26.242], [3.166, 5.671, 22.416], [4.285, 9.975, 22.535], [6.215, 1.808, 26.048], [7.964, 5.82, 24.486], [0.979, 6.186, 24.461], [4.463, 1.763, 28.006], [0.965, 1.768, 28.006], [4.408, 0.698, 24.292], [6.253, 1.84, 23.879], [9.715, 3.062, 27.633], [2.716, 9.783, 26.247], [9.629, 6.874, 23.809], [6.212, 3.058, 27.633], [7.06, 7.986, 21.928], [0.965, 7.016, 28.007], [9.718, 8.311, 27.635], [2.062, 5.96, 17.505], [2.716, 1.81, 26.048], [7.98, 2.292, 21.009], [4.465, 0.396, 26.533], [4.463, 5.645, 26.526], [2.572, 2.055, 23.938], [6.218, 7.056, 26.044], [2.578, 0.686, 22.445], [7.961, 1.763, 28.004], [8.127, 9.767, 22.833], [4.82, 8.627, 15.876], [0.911, 10.016, 22.487], [7.966, 7.013, 28.0], [0.964, 5.65, 26.53], [6.373, 7.078, 23.907], [0.961, 4.21, 28.06], [8.118, 3.107, 23.557], [5.874, 3.103, 22.33], [6.114, 5.509, 22.505], [4.464, 4.204, 28.054], [9.766, 2.023, 23.972], [0.894, 3.102, 23.817], [9.721, 1.812, 26.049], [2.716, 8.309, 27.633], [0.742, 6.618, 22.054], [2.409, 8.73, 22.961], [4.369, 3.33, 24.279], [7.997, 0.664, 24.412], [7.963, 4.206, 28.055], [7.875, 8.364, 24.241], [9.718, 9.783, 26.246], [4.533, 5.839, 24.403], [7.968, 2.504, 15.918], [6.214, 4.53, 26.241], [2.75, 7.002, 23.839], [0.944, 0.565, 24.396], [4.466, 7.011, 28.0], [2.714, 7.06, 26.046], [9.726, 7.062, 26.047], [4.752, 8.281, 23.557], [7.964, 5.645, 26.528], [9.962, 8.7, 22.984], [2.712, 4.532, 26.244], [7.965, 0.395, 26.533], [4.467, 9.453, 28.058], [7.964, 9.455, 28.059], [0.967, 9.458, 28.063], [0.702, 2.455, 17.92], [1.061, 9.593, 18.675], [10.105, 1.234, 19.345], [9.919, 9.207, 18.032], [5.78, 6.641, 19.801], [4.624, 3.033, 18.82], [5.392, 4.762, 18.968], [7.158, 10.43, 16.157], [9.278, 5.249, 11.902], [1.2, 5.716, 19.476], [7.694, 0.997, 13.841], [6.244, 4.438, 17.344], [2.005, 2.538, 19.666], [4.296, 1.064, 20.725], [6.894, 4.44, 19.971], [3.188, 3.121, 22.18], [9.743, 4.214, 20.821], [10.163, 2.022, 13.996], [10.217, 1.366, 16.552], [8.085, 4.052, 16.817], [1.644, 4.063, 17.219], [10.504, 6.743, 17.198], [10.388, 5.908, 20.68], [8.385, 1.034, 19.857], [9.168, 1.149, 15.036], [9.686, 0.704, 22.394], [7.197, 6.336, 12.966], [8.647, 5.042, 15.563], [3.937, 5.671, 18.306], [4.973, 9.139, 20.594], [2.02, 8.196, 18.244], [7.373, 1.334, 18.523], [1.103, 4.953, 9.053], [8.805, 6.004, 22.144], [6.45, 8.231, 20.22], [8.956, 7.365, 17.804], [9.571, 9.836, 14.602], [7.893, 7.127, 10.56], [9.462, 7.225, 19.749], [7.917, 9.907, 20.655], [6.656, 8.904, 15.554], [8.031, 7.784, 16.21], [7.548, 0.958, 11.966], [9.475, 3.572, 17.881], [4.408, 4.431, 20.708], [1.082, 9.656, 20.484], [4.537, 4.517, 22.831], [8.152, 5.825, 18.046], [3.619, 2.629, 20.37]]}, "notes_on_the_results": {"note": "This is one small cell. Its step scatters from cell to cell by 0.6 to 1.2 V, depending on the layer, so only the mean of many is a prediction. A state's shares are as the DFT code divides it among the atoms, and another division would give other shares. In 25 of the 108 cells in the mean, cutting 3 bonds or fewer would part the two films. The other 83 have a mean shift of −0.36 ± 0.10 V."}, "run_times": ["melt and quench of 2 cells with the learned potential PET-MAD, 64 runs (192 atoms): 2,823 to 6,207 s each on 4 vCPUs (AMD EPYC, Intel Xeon).", "r²SCAN relaxation, 128 runs (192 atoms): 179 to 1,510 s each on 16 vCPUs (AMD EPYC, Intel Xeon).", "HSE06 single point, 4 runs (192 atoms): 663 to 1,367 s each on 16 vCPUs (AMD EPYC, Intel Xeon)."]}